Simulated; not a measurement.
{"formula": "NiCu5", "space_group": "Amm2", "property": "orbital make-up of the electronic states", "method": {"name": "r²SCAN, with Löwdin's projections of the states", "program": "our DFT code", "known_error": "In our tests on 61 crystals, our DFT code and VASP agreed within 0.05 eV on a centre and 1 point on a share nine times in ten, but another choice of orbitals often changes a share by 10 to 60% of itself, and typically moves a centre by 0.1 eV, or by 0.3 for an early metal's d and 0.7 for a metal's p."}, "notes": ["Our DFT code projects the states on free atoms' orbitals, made orthogonal by Löwdin's method, and our own script averages over energy, so counts and shares are approximate.", "A shell's centre is the mean energy of the middle 80% of its filled states, over all its element's atoms, and its marks are the means around their 10% and 90% points. Its count includes its share of the bonds, so a formally empty shell has one too.", "Energies are from the Fermi level, and states are counted down to −12 eV. A shell may have gaps between its marks, so its centre is a mean and needn't be a level. Weight in a distant band can pull a mark far out, and the centre too.", "Densities of states are of both spins, and are converged to about 5%, except beside narrow peaks and in dips. Those at the Fermi level are averaged over about 0.1 eV, so beside a steep edge they take in its tail."], "caution": "Some of these results are doubtful; see the notes after them.", "values": {"filled_shells": {"Ni 3d": {"electrons_per_atom": 9.0, "centre_eV": -1.41, "lower_mark_eV": -3.6, "upper_mark_eV": -0.4}, "Cu 3d": {"electrons_per_atom": 9.8, "centre_eV": -3.0, "lower_mark_eV": -4.6, "upper_mark_eV": -1.6}}, "states_at_the_fermi_level_per_eV_per_atom": 0.43, "mean_states_per_eV_per_atom_in_ranges_from_the_fermi_level": {"−1.5 to 0 eV": 1.16, "−0.3 to 0 eV": 0.52, "0 to 0.3 eV": 0.38, "0 to 1.5 eV": 0.3}, "shares_at_the_fermi_level_percent": {"Ni 3d": 35, "Cu 3d": 23, "the rest": 42}, "states_at_the_fermi_level_per_eV_per_atom_of_its_element": {"Ni 3d": 0.91, "Cu 3d": 0.12}}, "structure": {"cell": {"a": 4.124, "b": 2.521, "c": 12.984}, "sites": [["Ni", "2a", 0, 0, 0], ["Cu", "2a", 0, 0, 0.334], ["Cu", "2a", 0, 0, 0.6646], ["Cu", "2b", 0.5, 0, 0.221], ["Cu", "2b", 0.5, 0, 0.5531], ["Cu", "2b", 0.5, 0, 0.8886]], "relaxed_in": "r²SCAN", "starting_structure": "a calculated one from the Alexandria database"}, "ground_state": {"method": "r²SCAN", "program": "our DFT code", "energy_above_hull_meV_per_atom": 29, "magnetic_order": "none"}, "notes_on_the_results": {"notes": ["Within 1.5 eV of the Fermi level the density of states, per eV and atom and averaged over about 0.1 eV, is highest (1.70) at −1.20 eV. Within 1.5 eV of the Fermi level it is lowest (0.23) at the upper end of that range.", "The rest of the states lies in shells that aren't named, such as most elements' outer s, or in no orbital, as between the atoms. At the Fermi level it is so large that the named shells are a poor description. Most metals' empty p shells aren't projected on, so their neighbours' counts and shares take in part of that weight.", "The remaining notes are on the crystal's structure and ground state.", "Another structure of this formula, one from Alexandria in space group Cmmm, lies 15 meV per atom below the crystal."]}, "run_times": {"this_property": ["Our DFT code, r²SCAN single point with density of states (6 atoms, 1,764 k-points, 10,816-point k-mesh for the density of states): 2.1 min on 16 vCPUs (Intel Xeon)."]}}